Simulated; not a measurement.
{"formula": "Ag2CdP2S6", "space_group": "C2/c", "property": "electric field gradients and quadrupole couplings", "method": {"name": "r²SCAN+rVV10", "program": "dft", "known_error": "In our tests on 74 crystals, 83 quadrupole couplings of various elements lay typically 10% from the measured ones, and within 25% four times in five, though small ones can be far off."}, "notes": ["The gradients are for atoms at rest. Vzz is the tensor's principal value of largest size. A coupling is the size of eQVzz/h, for the isotope's tabulated quadrupole moment Q (Stone, IAEA, INDC(NDS)-0833, 2021). A site's number counts its element's sites in the structure's order.", "The remaining notes are on the crystal's structure and ground state.", "r²SCAN+rVV10 puts Cu's and Ag's filled d levels too high, so such a compound's gap is typically 0.6 to 1.1 eV too narrow, and can close."], "structure": {"cell": {"a": 6.409, "b": 11.092, "c": 13.393, "beta": 98.34}, "sites": [["Ag", "8f", 0.0422, 0.0831, 0.3644], ["Cd", "4e", 0, 0.4209, 0.25], ["P", "8f", 0.0309, 0.2492, 0.8357], ["S", "8f", 0.068, 0.4106, 0.6161], ["S", "8f", 0.1373, 0.1108, 0.6152], ["S", "8f", 0.1539, 0.2729, 0.122]], "relaxed_in": "r²SCAN+rVV10", "starting_structure": "a calculated one from the Materials Cloud three-dimensional crystals database, as copied in the data set Massive Atomic Diversity"}, "values": {"sites": {"Ag": {"Vzz_1e21_V_per_m2": 13.5, "asymmetry": 0.02}, "Cd": {"Vzz_1e21_V_per_m2": 4.13, "asymmetry": 0.65}, "P": {"Vzz_1e21_V_per_m2": -0.68, "asymmetry": 0.2}, "S1": {"Vzz_1e21_V_per_m2": 17.5, "asymmetry": 0.11, "Vzz_axis": "towards a neighbouring P", "isotope": "33S", "quadrupole_coupling_size_MHz": 29.4, "highest_NQR_line_MHz": 14.8}, "S2": {"Vzz_1e21_V_per_m2": 17.6, "asymmetry": 0.08, "Vzz_axis": "towards a neighbouring P", "isotope": "33S", "quadrupole_coupling_size_MHz": 29.5, "highest_NQR_line_MHz": 14.7}, "S3": {"Vzz_1e21_V_per_m2": 17.6, "asymmetry": 0.2, "Vzz_axis": "towards a neighbouring P", "isotope": "33S", "quadrupole_coupling_size_MHz": 29.5, "highest_NQR_line_MHz": 14.9}}}, "ground_state": {"method": "r²SCAN+rVV10", "program": "dft", "energy_above_hull_meV_per_atom": 0, "magnetic_order": "none"}, "notes_on_the_results": {"notes": ["By Löwdin's projections, S1's p orbital along the axis of Vzz holds 1.19 electrons, and the two across it 1.74 each on average; S2's p orbital along the axis of Vzz holds 1.19 electrons, and the two across it 1.75 each on average; S3's p orbital along the axis of Vzz holds 1.19 electrons, and the two across it 1.75 each on average. These counts move charge from anions to cations, so they compare only between sites with like neighbours, and to about 0.03 electron. In our tests such counts followed large changes of a gradient, but not always those of about 10%."]}, "run_times": {"this_property": ["r²SCAN+rVV10 single point with electric field gradients (22 atoms, 108 k-points): 16 s on 16 vCPUs (AMD EPYC).", "r²SCAN+rVV10 single point (22 atoms, 108 k-points): 31 s on 16 vCPUs (AMD EPYC).", "Together these used 13 vCPU-minutes."]}}